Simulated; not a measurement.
{"formula": "CaPd2Sn3", "space_group": "C2/m", "property": "Mössbauer parameters", "of": {"nucleus": "119Sn"}, "method": {"name": "r²SCAN", "program": "dft", "known_error": "In our tests its isomer shifts missed 27 measured ones by 0.12 mm/s on average, and its splittings were typically a quarter off, and too large for tin(II)."}, "notes": ["The parameters are for atoms at rest. Velocities are for the γ ray of 23.87 keV. The splitting has the sign of eQVzz, for the excited level's tabulated quadrupole moment Q of −132 mb (Stone, IAEA, INDC(NDS)-0833, 2021). A site's number counts its element's sites in the structure's order.", "The isomer shift is against CaSnO₃ or SnO₂, from the density at the nucleus by a straight line that is fitted to the measured shifts of 27 sites. How well it ranks similar crystals hasn't been tested.", "Spin–orbit coupling is left out, which can move the gradients at and beside Sn. In our tests it moved some heavy elements' by next to nothing, and Bi's in Bi₂Se₃ by over half."], "caution": "The crystal's structure or ground state is in some doubt; see the notes after the results.", "structure": {"cell": {"a": 17.712, "b": 4.386, "c": 11.266, "beta": 110.8}, "sites": [["Ca", "2a", 0, 0, 0], ["Ca", "4i", 0.1593, 0, 0.6995], ["Pd", "4i", 0.1963, 0, 0.1262], ["Pd", "4i", 0.3635, 0, 0.5573], ["Pd", "4i", 0.4735, 0, 0.2099], ["Sn", "2d", 0, 0.5, 0.5], ["Sn", "4i", 0.0352, 0, 0.3415], ["Sn", "4i", 0.2168, 0, 0.3798], ["Sn", "4i", 0.3221, 0, 0.0434], ["Sn", "4i", 0.3782, 0, 0.8158]], "relaxed_in": "r²SCAN", "starting_structure": "a guess, made by putting other elements into a known structure and scaling its cell"}, "values": {"sites": {"Sn1": {"isomer_shift_mm_per_s": 2.02, "quadrupole_splitting_mm_per_s": 1.52, "Vzz_1e21_V_per_m2": -17.9, "asymmetry": 0.37, "Vzz_axis": "at 27° to its shortest bond (to Pd)"}, "Sn2": {"isomer_shift_mm_per_s": 2.07, "quadrupole_splitting_mm_per_s": -1.03, "Vzz_1e21_V_per_m2": 12.5, "asymmetry": 0.01, "Vzz_axis": "at 75° to its shortest bond (to Pd)"}, "Sn3": {"isomer_shift_mm_per_s": 1.96, "quadrupole_splitting_mm_per_s": 0.77, "Vzz_1e21_V_per_m2": -8.92, "asymmetry": 0.5, "Vzz_axis": "at 36° to its shortest bond (to Pd)"}, "Sn4": {"isomer_shift_mm_per_s": 1.94, "quadrupole_splitting_mm_per_s": -0.42, "Vzz_1e21_V_per_m2": 5.03, "asymmetry": 0.18, "Vzz_axis": "along b"}, "Sn5": {"isomer_shift_mm_per_s": 2.02, "quadrupole_splitting_mm_per_s": -0.85, "Vzz_1e21_V_per_m2": 10.1, "asymmetry": 0.24, "Vzz_axis": "towards a neighbouring Pd"}}, "mean_isomer_shift_mm_per_s": 2.0}, "ground_state": {"method": "r²SCAN", "program": "dft", "energy_above_hull_meV_per_atom": 81, "magnetic_order": "none"}, "notes_on_the_results": {"notes": ["By Löwdin's projections, Sn1's valence shell holds 1.42 s and 2.84 p electrons, of which the p orbital along the axis of Vzz holds 1.13 electrons, and the two across it 0.85 each on average; Sn2's valence shell holds 1.45 s and 2.67 p electrons, of which the p orbital along the axis of Vzz holds 0.79 electrons, and the two across it 0.94 each on average; Sn5's valence shell holds 1.43 s and 2.80 p electrons, of which the p orbital along the axis of Vzz holds 0.84 electrons, and the two across it 0.98 each on average. These counts move charge from anions to cations, so they compare only between sites with like neighbours, and to about 0.03 electron. In our tests such counts followed large changes of a gradient, but not always those of about 10%. In a few test crystals an s electron was worth about +3.6 mm/s of shift, and a p electron −0.4.", "The remaining notes are on the crystal's structure and ground state.", "The crystal's relaxation moved far from the starting structure."]}, "run_times": {"this_property": ["r²SCAN single point with electric field gradients, 2 runs (18 atoms): 32 s (480 k-points) and 33 s (240 k-points) on 16 vCPUs.", "r²SCAN single point (18 atoms, 240 k-points): 44 s on 16 vCPUs (Intel Xeon).", "Together these used 29 vCPU-minutes."]}}